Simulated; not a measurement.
{"property": "structure and energy of a dislocation's core", "host": "Cu", "host_structure": "fcc", "dislocation": "1/2⟨110⟩ 60° dislocation", "burgers_vector": "1/2⟨110⟩, 2.52 Å long", "line": "⟨110⟩", "glide_plane": "{111}", "series": "The 1/2⟨110⟩ 60° dislocation by host and by form, and the dislocations of Cu.", "cell": "A periodic cell of 210 atoms, 2.5 Å long along the line, has two straight dislocations of opposite sign. Each lies 22 Å from the nearest other, and the cell was strained to cancel its mean normal stresses across the line, which leaves shear stresses of up to 0.8 GPa. Like dislocations repeat every 38 Å on a glide plane, which makes a split or spread core narrower than a lone one.", "method": "Plane-wave PAW DFT, at 0 K, with no vibrations or spin–orbit coupling. Every run has a cutoff of 330 eV (the middle of its fade, and below the program's default for many elements), with the DFT code's larger frozen core for Cu, and Gaussian smearing of 0.25 eV. PBEsol relaxed the structures, at its own lattice. The values in r²SCAN and RPBE are single points on those, scaled to each one's own volume. Each supercell's energy follows the DFT code's search for lower electronic states, magnetic ones included. Forces are under 0.005 eV/Å on a 1×1×6 k-mesh that is shifted by a quarter step. The final energies are on nine shifted meshes, of 1×1×16 in PBEsol, r²SCAN and RPBE. Their mean stands for one with 3×3 points across the line, and twice as many along it as each has.", "search": "Classical potentials, fitted to other crystals of this sort or to this one, relaxed 60 starts from elasticity, some after heating. DFT relaxed 2 of their lowest results. Only neutral cells of this period were tried.", "definition": "Energies are for each Å of one dislocation, as the mean of the two. The excess is over the same atoms in the perfect crystal, and depends on this cell. The core's energy is that less the array's anisotropic elastic energy, for unsplit dislocations with a core radius of b. So it includes the splitting, whose width this cell sets. The excess volume is the cell's over the crystal's for the same atoms, at the crystal's length along the line. It includes the change that would cancel the final meshes' mean normal stresses across the line, by linear elasticity.", "known_errors": "Three cores were compared with electron micrographs, within a check that failed on semiconductors. r²SCAN makes Al's Lomer core compact, as seen. In PBEsol, Ti's prismatic edge is 7% too narrow, and the partials of Al's 60° dislocation are 24% too far apart (18–36% by other fits, with 30% allowed). Energies, bond lengths and all other cores, including every bcc one, are unchecked. In 8 split or spread cores, a cell with about a third fewer atoms raised the core's energy by 0.02 eV/Å (13%) on average, so a lone dislocation's is probably much lower, as the cell squeezes the splitting. Those tests of size had coarser k-meshes. The structure and its widths are from the relaxation's coarse mesh. In 58 tests of r²SCAN, PBEsol and RPBE on small cells, these settings gave forces within 0.5% of those at 600 eV with the default cores.", "excess_energy_eV_per_ang": {"PBEsol": 0.555, "r²SCAN": 0.54, "RPBE": 0.453}, "agreement": "They span 0.102 eV/Å, or 20% of their mean size.", "in_PBEsol": {"core_energy_eV_per_ang": 0.085, "elastic_energy_eV_per_ang": 0.47, "prefactor_K_eV_per_ang": 0.267, "excess_volume_ang3_per_ang": 1.7, "crystal": {"lattice_ang": {"a": 3.563}, "stiffness_GPa": {"C11": 210, "C12": 148, "C44": 94}}}, "structure_in_PBEsol": {"about": "z is along the line, and y normal to {111}. The atoms nearest to a core are given as element, x, y and z in Å from its middle, and Löwdin charge in e (less the cell's mean).", "cell_ang": [[38.32, 0.0, -0.63], [1.13, 24.7, 0.65], [0.0, 0.0, 2.52]], "one of the two cores": {"atoms_unlike_the_crystal's_by_common_neighbour_analysis_in_2.52_ang_of_line": {"hcp": 6, "other": 5}, "least_and_greatest_Voronoi_volume_percent_over_the_crystal's": [-2.9, 5.9], "x_ang_at_which_the_edge_component's_slip_reaches_10_25_50_75_and_90_percent": [-9.5, -5.4, -1.1, 5.0, 9.8], "atoms": ["Cu 0.80 -0.79 1.33 -0.01", "Cu -1.28 -0.83 0.09 -0.01", "Cu 2.90 -0.77 0.02 -0.01", "Cu -3.33 -0.84 1.36 -0.01", "Cu -0.92 1.27 1.41 0.00", "Cu 1.38 1.29 0.17 0.00", "Cu 5.01 -0.76 1.16 -0.01", "Cu -3.25 1.27 0.15 0.00", "Cu -5.38 -0.77 0.11 -0.01", "Cu 3.66 1.31 1.50 0.00", "Cu 7.13 -0.73 2.24 0.00", "Cu -5.58 1.34 1.41 0.00", "Cu -7.47 -0.66 1.37 0.00", "Cu 5.96 1.34 0.39 0.00", "Cu 9.26 -0.64 0.83 0.00", "Cu -7.87 1.43 0.15 0.00", "Cu -9.59 -0.56 0.11 0.00", "Cu 8.26 1.40 1.82 0.00", "Cu 11.41 -0.56 2.01 0.00", "Cu 1.52 -2.88 2.51 0.00", "Cu -0.58 -2.92 1.28 0.00", "Cu -10.12 1.52 1.41 0.00", "Cu -11.74 -0.48 1.36 0.00", "Cu 3.63 -2.86 1.19 0.00", "Cu -2.69 -2.93 0.04 0.00", "Cu 10.51 1.48 0.64 0.00", "Cu -4.80 -2.88 1.31 0.00", "Cu 5.76 -2.83 2.37 0.00", "Cu -6.90 -2.79 0.06 0.00", "Cu 0.53 3.30 1.54 0.00", "Cu -1.75 3.29 0.24 0.00", "Cu 2.81 3.32 0.34 0.00", "Cu 7.90 -2.77 0.99 0.00", "Cu 13.56 -0.49 0.71 0.00", "Cu -4.03 3.32 1.48 0.00", "Cu -12.34 1.59 0.14 0.00", "Cu -9.01 -2.68 1.32 0.00", "Cu -13.90 -0.43 0.09 0.00", "Cu 12.73 1.54 1.93 0.00", "Cu 5.09 3.35 1.71 0.00"]}}, "run_times": ["PBEsol relaxations of a clean dipole's atoms and cell, in the DFT code, 2 runs (210 atoms): 1,265 to 1,640 s each on 16 vCPUs (AMD EPYC).", "PBEsol single point of a clean dipole, with a search for lower electronic states, in the DFT code, 9 runs (210 atoms): 34 to 43 s each on one H100.", "r²SCAN single point of a clean dipole, with a search for lower electronic states, in the DFT code, 9 runs (210 atoms): 50 to 60 s each on one H100.", "RPBE single point of a clean dipole, with a search for lower electronic states, in the DFT code, 9 runs (210 atoms): 35 to 44 s each on one H100."]}